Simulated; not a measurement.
{"formula": "SrLaMnTaO6", "space_group": "Pc", "property": "surface energy and band edges", "of": {"face": "(0 1 0)", "termination": "O, with O at 0.40 Å beneath it as cut"}, "method": {"name": "r²SCAN+U (U = 1.7 eV on Mn) on a slab, with HSE06 for the band edges that are marked so", "program": "dft", "known_error": "Magnets with a gap are untested, and on ten faces of other crystals ionisation energies were on average 0.8 eV too low in r²SCAN and 0.4 eV off in HSE06, and up to 1.7 and 1.1 too low. No slab in those tests had a U."}, "notes": ["The slab was started in the crystal's magnetic order, and no other was tried at the face.", "The band edges are the crystal's own, and leave out the face's states in the gap.", "The moments are sizes, for each element's outermost atoms, however deep those lie. Each is within a sphere whose radius is about 0.4 of its atom's shortest bond, so a change in that bond at the face changes the value by that alone.", "The cut isn't flat, but goes round some atoms.", "The cut breaks 13.1 La–O (2.50 to 2.91 Å), 8.7 Mn–O (2.19 to 2.20 Å) and 4.4 Sr–O (2.51 Å) bonds per nm², for the two new faces together.", "With a U, the d or f electrons at a face may have several states, and no other was sought.", "The slab is bare and stoichiometric. A learned potential (PET-OMat) chose its cut and starting positions, from which r²SCAN+U relaxed it, with its middle held. A reconstruction may have been missed.", "The values leave out spin–orbit coupling.", "The remaining notes are on the crystal's structure and ground state.", "In our tests on oxides of divalent Mn or Ni, the gap in r²SCAN with a U was mostly too narrow, by up to 1.8 eV.", "r²SCAN+U can choose the wrong magnetic order, or give one to a crystal that really has none."], "caution": "Some of these results are doubtful; see the notes after them.", "values": {"surface_energy_J_per_m2": 1.16, "ionisation_energy_eV": 5.13, "electron_affinity_eV": 2.08, "ionisation_energy_hse06_eV": 5.76, "electron_affinity_hse06_eV": 1.67, "gap_at_face_eV": 2.17, "filled_surface_states_above_valence_top_eV": 0.22, "empty_surface_states_below_conduction_bottom_eV": 0.66, "tensile_surface_stress_averaged_over_directions_N_per_m": 0.6, "outer_atoms_move_out_from_slab_middle_A": {"O": -0.15}, "moment_within_spheres_of_topmost_atoms_μB": {"Mn": 3.97}, "their_moment_within_spheres_in_the_crystal_μB": {"Mn": 4.22}}, "structure": {"cell": {"a": 5.681, "b": 5.791, "c": 9.863, "beta": 125.13}, "sites": [["Sr", "2a", 0, 0.2137, 0], ["La", "2a", 0.4795, 0.2973, 0.4973], ["Mn", "2a", 0.2414, 0.2455, 0.7498], ["Ta", "2a", 0.7424, 0.2467, 0.2502], ["O", "2a", 0.0751, 0.0564, 0.2978], ["O", "2a", 0.4303, 0.4508, 0.2131], ["O", "2a", 0.5089, 0.038, 0.7021], ["O", "2a", 0.5799, 0.2793, 0.0124], ["O", "2a", 0.8865, 0.2251, 0.4894], ["O", "2a", 0.9933, 0.48, 0.7975]], "relaxed_in": "r²SCAN+U (U = 1.7 eV on Mn)", "starting_structure": "a calculated one from the Materials Project", "slab": {"atoms": 120, "thickness_A": 17.4, "surface_cell": {"a": 5.68, "b": 16.13, "gamma": 90.0}}}, "ground_state": {"method": "r²SCAN+U", "program": "dft", "energy_above_hull_meV_per_atom": 0, "magnetic_order": "antiferromagnetic"}, "notes_on_the_results": {"notes": ["The surface stress isn't converged with thickness: a thinner slab gives 0.2 N/m.", "Another cut of this face gives 1.2 J/m²."]}, "run_times": {"this_property": ["The learned potential PET-OMat, first guess at the structure, which DFT may not use (40 atoms): 11 s on 4 vCPUs (AMD EPYC).", "The learned potential PET-OMat, screening and relaxations of candidate slabs, 5 runs: from 85 s (at most 96 atoms, 1 face) to 7.6 min (at most 200 atoms, 10 faces) on 16 vCPUs, summing to 14 min.", "r²SCAN+U relaxation in a fixed cell, 8 runs (spin-polarised, cell with vacuum): from 1.8 min (80 atoms, 3 k-points, 9 steps) to 7.7 min (80 atoms, 28 k-points, 6 steps) on 16 vCPUs (AMD EPYC), summing to 26 min.", "r²SCAN+U relaxation in a fixed cell (120 atoms, 28 k-points, spin-polarised, cell with vacuum, 7 steps): 11 min on 32 vCPUs (AMD EPYC).", "r²SCAN+U single point, 23 runs (spin-polarised): from 32 s (40 atoms, 24 k-points) to 12 min (80 atoms, 60 k-points, cell with vacuum) on 16 vCPUs, summing to 90 min.", "r²SCAN+U single point, 5 runs (120 atoms, spin-polarised, cell with vacuum): from 13 min (60 k-points) to 21 min (50 k-points) on 32 vCPUs (AMD EPYC), summing to 79 min.", "r²SCAN+U single point with band energies, 5 runs (spin-polarised): from 19 s (40 atoms, 12 k-points, bands at 1 k-point) to 10 min (120 atoms, 8 k-points, bands at 22 k-points, cell with vacuum) on 16 vCPUs (AMD EPYC), summing to 30 min.", "HSE06 single point with band energies (40 atoms, 12 k-points, bands at 4 k-points, spin-polarised): 2.2 min on 16 vCPUs (AMD EPYC).", "HSE06 single point, 4 runs (80 atoms, spin-polarised, cell with vacuum): from 4.2 min (3 k-points) to 17 min (12 k-points) on 16 vCPUs (AMD EPYC), summing to 34 min.", "Together these used 100 vCPU-hours.", "These runs were for 7 cuts of its faces together."]}}